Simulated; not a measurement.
{"formula": "BaSrAuAl", "space_group": "R3m", "property": "magnetic ground state among collinear orders", "method": {"name": "r²SCAN+rVV10", "program": "dft", "known_error": "On metals with no moment on V to Ni or in an f shell in our tests, it told rightly whether a magnet has a net moment or is an antiferromagnet in 4 of 7, gave moments to 7 of 18 that have no magnetic order, and made weak magnets' moments several times too large. Its competing phases and elements may have used any of our builds. Put on one zero, their energies agreed within 0.13 meV per atom in nine of ten, but about one magnetic run in fifty ended in another state."}, "notes": ["The moments are spins alone, and a site's is that within a sphere whose radius is about 0.4 of its atom's shortest bond.", "The values with spin–orbit coupling rest on a further run, with no atom moved and the spins started along c. All the others leave it out.", "The polarisation is averaged over about 0.1 eV.", "r²SCAN+rVV10 can give a metal moments that are too large, or that the real one lacks, and can choose the wrong order."], "caution": "Some of these results are doubtful; see the notes after them.", "structure": {"cell": {"a": 4.526, "c": 25.309}, "sites": [["Ba", "3a", 0, 0, 0], ["Sr", "3a", 0, 0, 0.1723], ["Au", "3a", 0, 0, 0.4249], ["Al", "3a", 0, 0, 0.7567]], "relaxed_in": "r²SCAN+rVV10", "starting_structure": "a calculated one from the Alexandria database"}, "values": {"magnetic_order": "ferromagnetic", "kind_of_order_is_decided_in_this_method": false, "net_moment_μB_per_formula_unit": 0.56, "magnetisation_T": 0.044, "site_moments_μB": {"Ba": 0.06, "Au": 0.04, "Al": 0.06}, "spin_polarisation_at_fermi_level_percent": 35, "with_spin_orbit": {"net_spin_moment_μB_per_formula_unit": 0.55}, "without_it_on_the_same_k_points": {"net_spin_moment_μB_per_formula_unit": 0.57}, "list_of_orders": [{"order": "parallel spins", "energy_meV_per_magnetic_atom": 0}, {"order": "no moments", "energy_meV_per_magnetic_atom": 32}]}, "ground_state": {"method": "r²SCAN+rVV10", "program": "dft", "energy_above_hull_meV_per_atom": 64}, "notes_on_the_results": {"notes": ["By their coarse meshes of k-points, the list's energies can be several meV off.", "The magnetic order is undecided, since no order with opposed spins was tried. The values are for parallel spins.", "This is the lowest state found from two collinear starts. The list's distances and energies, per Au, are from rougher runs with fewer k-points, on the structure relaxed from parallel spins. With the two compared states relaxed and with the full k-points, the best other state lies 24 meV per Au higher. Most of the moment lies outside the spheres of the atoms that count as magnetic, so these energies aren't couplings between those atoms' spins."]}}